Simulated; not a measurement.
{"formula": "KUCl6", "space_group": "C2", "property": "refractive index and optical absorption", "method": {"name": "r²SCAN+U by independent particles, moved to HSE06's gap, without excitons, local fields, phonons or spin–orbit coupling", "program": "dft", "known_error": "We have no test on magnets, and in our tests on 54 other crystals with direct gaps over 1.2 eV, it missed the refractive index measured below the gap by 3% on average."}, "notes": ["In a magnet one shift for all transitions is crude, and those within an ion's own shell, which colour many such crystals, are missing. With uranium, spin–orbit coupling could lower the edge by anything from almost nothing to about 1.2 eV, and no value from this spectrum is corrected for that. If p, d or f levels of uranium form a band edge, spin–orbit coupling mixes them, which can brighten a weak or forbidden transition, though not one that parity forbids. r²SCAN+U misplaces the f levels of uranium, so the transitions from or to them are unreliable.", "Spin–orbit coupling, which is left out, splits a partly filled f shell, and may change the gap and this spectrum markedly.", "The onsets share the error of HSE06's gap. We have no test on such magnets, and in our tests on four magnetic dioxides of actinides HSE06 missed the measured gap by 0.3 eV on average.", "Coordinates of k are in the reciprocal axes of the conventional cell.", "The remaining notes are on the crystal's structure and ground state.", "The ground state's moments on uranium are the spins alone, without the orbital moments that spin–orbit coupling brings. The real moments on uranium, and their order, may be quite different, or they may vanish.", "In our tests on UO₂, CeO₂ and CeF₃, the gap in r²SCAN+U was about 1 to 3 eV too narrow (against the measured gaps in Chen and Kaltsoyannis, J. Phys. Chem. C 126, 11426, 2022; Lukens et al., Chemical Science, 2023; and Itoh et al., Journal of Luminescence, 2009).", "With spin–orbit coupling a gap in r²SCAN+U is usually too narrow, so it needn't be nearer the real one than the gap without.", "r²SCAN+U can choose the wrong magnetic order, or give one to a crystal that really has none."], "caution": "The crystal's structure or ground state is in some doubt; see the notes after the results.", "structure": {"cell": {"a": 6.53, "b": 12.5, "c": 7.435, "beta": 108.22}, "sites": [["K", "2a", 0, 0, 0], ["U", "2b", 0, 0.193, 0.5], ["Cl", "4c", 0.2189, 0.1917, 0.2725], ["Cl", "4c", 0.2411, 0.049, 0.6997], ["Cl", "4c", 0.2434, 0.3363, 0.6956]], "relaxed_in": "r²SCAN+U (U = 1 eV on uranium)", "starting_structure": "a calculated one, made by putting other elements into a structure from the Materials Project or the Crystallography Open Database and relaxing it with the learned potential PET-OMat"}, "values": {"refractive_index_at_long_wavelengths": 1.67, "electronic_permittivity": 2.79, "refractive_index_at_589_nm": 1.71, "refractive_index_at_589_nm_by_polarisation": {"perpendicular to the bc plane": 1.71, "along b": 1.71, "along c": 1.72}, "birefringence_at_long_wavelengths": 0.01, "birefringence_at_589_nm": 0.011, "abbe_number": 22, "onset_of_direct_absorption_at_1_per_μm_eV": 4.16, "onset_above_band_gap_eV": 0.35, "onset_of_direct_absorption_at_10_per_μm_eV": 4.22, "direct_absorption_at_589_nm_per_μm": 0, "efficiency_of_an_ideal_solar_cell_0.5_μm_thick_by_direct_absorption_percent": 0.0}, "ground_state": {"method": "r²SCAN+U", "program": "dft", "energy_above_hull_meV_per_atom": 19, "magnetic_order": "ferromagnetic", "kind_of_order_is_decided_in_this_method": false}, "notes_on_the_results": {"notes": ["Every transition is moved up by 1.39 eV, which makes the least direct gap 3.84 eV, as in HSE06. The band gap in HSE06 is 3.82 eV, and without phonons nothing is absorbed between the two.", "The transition across r²SCAN+U's least direct gap, at the zone-boundary point k = (0, 0, 0.5), is forbidden or nearly so: its Kane energy 2|p|²/m is under 0.01 eV. The first transition at that point whose mean Kane energy is 1 eV or more lies 2.46 eV higher.", "Direct absorption that is under 1 per μm, but can still matter in a thick piece, begins at the least direct gap of 3.84 eV.", "The polarisations' onsets lie close together: their spread, from where one reaches 1 per μm to where all do, is 0.02 eV.", "Up to 11 eV, the mean ε₂, smoothed by 0.1 eV, has 5 peaks, of which the lowest in energy and the most prominent are 2.6 at 4.7 eV, 4.7 at 6.5 eV, 2.6 at 7.3 eV and 3.6 at 8.5 eV.", "The remaining notes are on the crystal's structure and ground state.", "The crystal lies 19 meV per atom above another structure of this formula, one built by analogy with a form of KTaCl₆, in space group C2/c.", "The magnetic order is undecided, since the lowest states are too close to rank with confidence."]}, "run_times": {"this_property": ["HSE06 single point with band energies, 2 runs (8 atoms, 30 k-points, bands at 4 k-points, spin-polarised): 2.7 to 4.9 min each on 16 vCPUs (Intel Xeon).", "PBEsol+U single point, 2 runs (8 atoms, 12 k-points, spin-polarised): 6 to 12 s each on 4 vCPUs (Intel Xeon 6975P-C).", "PBEsol+U search for the lowest filling of the orbitals (8 atoms, 12 k-points, spin-polarised, light settings): 60 s on 4 vCPUs (Intel Xeon 6975P-C).", "r²SCAN+U single point with independent-particle optics, 2 runs (8 atoms, 180 k-points, spin-polarised): 78 s (1 k-point for the optics, 29 empty bands) and 5.6 min (62 empty bands, k·p interpolation between the k-points) on 16 vCPUs (Intel Xeon).", "Together these used 3.9 vCPU-hours."]}}